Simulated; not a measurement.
{"formula": "Pd2Al3", "space_group": "P-3m1", "property": "plasma frequency and Fermi velocity", "method": {"name": "r²SCAN", "program": "The DFT code and BoltzTraP2 26.3.1", "known_error": "In our tests on 28 metals, its plasma frequencies missed the measured ones by 13% in the median and were mostly too high, most of all in the magnets Fe and FeSn, at 1.7 and 2.6 times the measured."}, "notes": ["BoltzTraP2 interpolated the bands from 724 irreducible k-points. The sums over the Fermi surface are at 300 K, without spin–orbit coupling. The plasma frequency is Drude's, unscreened. All electrons are taken to have one mean free path λ, which isn't calculated. Correlations that make electrons heavier are left out."], "structure": {"cell": {"a": 4.223, "c": 5.149}, "sites": [["Pd", "2d", "1/3", "2/3", 0.1568], ["Al", "1a", 0, 0, 0], ["Al", "2d", "1/3", "2/3", 0.6459]], "relaxed_in": "r²SCAN", "starting_structure": "a calculated one from the Materials Project"}, "values": {"plasma_frequency_eV": 5.88, "rms_fermi_velocity_1e5_m_per_s": 9.81, "resistivity_times_mean_free_path_1e-16_ohm_m2": 14.7, "lowest_plasma_frequency_eV": 4.99, "highest_plasma_frequency_eV": 6.28, "resistivity_times_mean_free_path_along_best_axis_1e-16_ohm_m2": 13.0, "resistivity_times_mean_free_path_along_worst_axis_1e-16_ohm_m2": 19.9}, "ground_state": {"method": "r²SCAN", "program": "dft", "energy_above_hull_meV_per_atom": 0, "magnetic_order": "none"}, "notes_on_the_results": {"notes": ["The plasma frequency is 6.28 eV in the ab plane and 4.99 along c, with a root mean square of 5.88.", "The resistivity times λ is 13.0 × 10⁻¹⁶ Ω m² in the ab plane and 19.9 along c, with a harmonic mean of 14.7."]}, "run_times": {"this_property": ["r²SCAN single point with band energies, 4 runs (5 atoms, 648 k-points): from 6 s (bands at 101 k-points) to 9 s (bands at 320 k-points) on 4 vCPUs (AMD EPYC), summing to 29 s.", "r²SCAN single point with band energies (5 atoms, 648 k-points, bands at 724 k-points): 5 s on 16 vCPUs (AMD EPYC).", "BoltzTraP2, band interpolation and Boltzmann transport, 3 runs (5 atoms, 4 bands): from 8 s (101 irreducible k-points) to 9 s (724 irreducible k-points) on 4 vCPUs (AMD EPYC), summing to 25 s.", "Together these used 4.9 vCPU-minutes."]}}